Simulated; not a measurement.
{"formula": "Sb2TeS2", "space_group": "C2/m", "property": "effective masses", "method": {"name": "r²SCAN+rVV10 without spin–orbit coupling or phonons, as the bare bands' conductivity masses, averaged over each edge's carriers at 300 K", "program": "The DFT code and BoltzTraP2 26.3.1", "known_error": "In our tests against HSE06 with spin–orbit coupling, r²SCAN's mean masses were 8% off for the electrons of 12 semiconductors and 13% off for the holes of nine, which were mostly too light."}, "notes": ["A carrier's mass is the harmonic mean over directions.", "The distance to the next band is the least at one k-point, among the states within 0.1 eV of the edge.", "Spin–orbit coupling on its heavy atoms can change the masses markedly.", "Coordinates of k are in the reciprocal axes of the conventional cell.", "The remaining notes are on the crystal's structure and ground state.", "Without spin–orbit coupling, a narrow gap in r²SCAN+rVV10 of a compound of Sb, Te, Hg or Tl can be too wide as well as too narrow.", "With spin–orbit coupling a gap in r²SCAN+rVV10 is usually too narrow, so it needn't be nearer the real one than the gap without."], "caution": "The crystal's structure or ground state is in some doubt; see the notes after the results.", "structure": {"cell": {"a": 20.383, "b": 3.92, "c": 8.833, "beta": 121.27}, "sites": [["Sb", "4i", 0.1386, 0, 0.3839], ["Sb", "4i", 0.3423, 0, 0.1831], ["Te", "4i", 0.2728, 0, 0.7183], ["S", "4i", 0.0875, 0, 0.8503], ["S", "4i", 0.4202, 0, 0.5122]], "relaxed_in": "r²SCAN+rVV10", "starting_structure": "a calculated one from the Alexandria database"}, "values": {"electron_mass_mₑ": 0.61, "electron_masses_by_direction_mₑ": {"along b": 0.41, "at 22° from the normal to the bc plane": 0.59, "at 20° from [10−1]": 1.3}, "electron_density_of_states_mass_mₑ": 1.0, "effective_density_of_conduction_states_at_300_K_per_cm3": 2.6e+19, "conduction_bottom_at": "near k = (0.34, 0, 0.31)", "distance_to_the_next_conduction_band_eV": 0.64, "hole_mass_mₑ": 0.77, "hole_masses_by_direction_mₑ": {"along b": 0.28, "along c": 3.3, "normal to the bc plane": 20}, "hole_density_of_states_mass_mₑ": 3.3, "effective_density_of_valence_states_at_300_K_per_cm3": 1.5e+20, "valence_top_at": "zone-boundary point k = (1, 0, −0.5)", "distance_to_the_next_valence_band_eV": 0.01}, "ground_state": {"method": "r²SCAN+rVV10", "program": "dft", "energy_above_hull_meV_per_atom": 115, "magnetic_order": "none"}, "notes_on_the_results": {"notes": ["The remaining notes are on the crystal's structure and ground state.", "The crystal's relaxation moved far from the starting structure.", "Another structure of this formula, one built by analogy with a form of Sb₂TeSe₂, in space group R3m, whose strongest bonds, judged by their lengths, form layers, lies 72 meV per atom below the crystal."]}, "run_times": {"this_property": ["r²SCAN+rVV10 single point with band energies, 6 runs (10 atoms, 80 k-points): from 7 s (bands at 60 k-points) to 23 s (bands at 320 k-points) on 16 vCPUs (AMD EPYC), summing to 84 s.", "r²SCAN+rVV10 single point with band energies (10 atoms, 80 k-points, bands at 2 k-points): 13 s on 4 vCPUs (AMD EPYC).", "BoltzTraP2, band interpolation and Boltzmann transport (10 atoms, 4 bands, 671 irreducible k-points): 42 s on 4 vCPUs (AMD EPYC).", "Together these used 26 vCPU-minutes."]}}